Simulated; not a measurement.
{"formula": "Al2Si2O5(OH)4", "space_group": "Cc", "property": "refractive index and optical absorption", "method": {"name": "r²SCAN+rVV10 by independent particles, moved to HSE06's gap, without excitons, local fields, phonons or spin–orbit coupling", "program": "dft", "known_error": "In our tests on 54 crystals with direct gaps over 1.2 eV, it missed the refractive index measured below the gap by 3% on average, while Abbe numbers were about a quarter too high, and absorption near the edge was often only half the measured."}, "notes": ["Local fields would lower the index and the absorption most for light polarised perpendicular to its layers. In our tests on four layered semiconductors, that index less the one within the layers was 0.2 to 0.6 too high, so a large birefringence may be half the real one, and a small one many times too small or of the wrong sign.", "The onsets share the error of HSE06's gap. In our tests on 19 crystals other than halides to which it gave over 6 eV, HSE06 missed the measured gap, mostly an edge of absorption, by 0.65 eV on average, and was usually too narrow.", "The remaining notes are on the crystal's structure and ground state.", "The gap in r²SCAN+rVV10 is typically 20 to 30% too narrow, by our tests."], "structure": {"cell": {"a": 5.115, "b": 8.864, "c": 14.312, "beta": 94.86}, "sites": [["Al", "4a", 0, 0.089, 0], ["Al", "4a", 0.0064, 0.2464, 0.4992], ["H", "4a", 0.1407, 0.2398, 0.8669], ["H", "4a", 0.1181, 0.078, 0.3676], ["H", "4a", 0.0774, 0.4849, 0.4144], ["H", "4a", 0.4278, 0.1729, 0.5793], ["Si", "4a", 0.39, 0.1038, 0.1908], ["Si", "4a", 0.4023, 0.4322, 0.1914], ["O", "4a", 0.1141, 0.0783, 0.435], ["O", "4a", 0.1243, 0.4891, 0.2231], ["O", "4a", 0.1314, 0.0425, 0.238], ["O", "4a", 0.1722, 0.3942, 0.4323], ["O", "4a", 0.1749, 0.2342, 0.9341], ["O", "4a", 0.3326, 0.2668, 0.5742], ["O", "4a", 0.333, 0.1153, 0.0787], ["O", "4a", 0.4067, 0.4236, 0.0792], ["O", "4a", 0.4595, 0.2668, 0.238]], "relaxed_in": "r²SCAN+rVV10", "starting_structure": "a measured one from the Crystallography Open Database"}, "values": {"refractive_index_at_long_wavelengths": 1.55, "electronic_permittivity": 2.4, "refractive_index_at_589_nm": 1.56, "refractive_index_at_589_nm_by_polarisation": {"at 9° from a": 1.55, "along b": 1.56, "nearly perpendicular to the ab plane": 1.57}, "birefringence_at_long_wavelengths": 0.021, "birefringence_at_589_nm": 0.021, "abbe_number": 90, "onset_of_direct_absorption_at_1_per_μm_eV": 7.32, "onset_above_band_gap_eV": 0.18, "onset_of_direct_absorption_at_10_per_μm_eV": 9.16, "direct_absorption_at_589_nm_per_μm": 0, "efficiency_of_an_ideal_solar_cell_0.5_μm_thick_by_direct_absorption_percent": 0.0}, "measured": ["Measured: refractive index 1.56 (nacrite, at 589 nm, single value).", "Measured: refractive index 1.563 (dickite, at 589 nm).", "Measured: refractive index 1.56 (dickite, at 589 nm, single listed value).", "Measured: refractive index 1.56 (dickite, at 589 nm, anisotropic crystal).", "Measured: size of the birefringence 0.006 (nacrite)."], "ground_state": {"method": "r²SCAN+rVV10", "program": "dft", "energy_above_hull_meV_per_atom": 9, "magnetic_order": "none"}, "notes_on_the_results": {"notes": ["Every transition is moved up by 1.29 eV, which makes the least direct gap 7.23 eV, as in HSE06. The band gap in HSE06 is 7.13 eV, and without phonons nothing is absorbed between the two.", "The transition across r²SCAN+rVV10's least direct gap, at Γ, is allowed: its Kane energy 2|p|²/m is 1.24 eV, as a mean over polarisations. That is summed over the 2 transitions within about 0.03 eV of the lowest. Another strong transition lies only 0.10 eV higher, and isn't counted.", "Some polarisation reaches 1 per μm at 7.25 eV, and at 7.42 eV all of them do, a spread of 0.16 eV. The first polarisation lies perpendicular to the bc plane and the last along b, 90° apart.", "Up to 14 eV, the mean ε₂, smoothed by 0.1 eV, has a peak of 2.6 at 12.8 eV."]}, "run_times": {"this_property": ["HSE06 single point with band energies (34 atoms, 30 k-points, bands at 5 k-points): 41 s on 16 vCPUs (AMD EPYC).", "r²SCAN+rVV10 single point with independent-particle optics (34 atoms, 60 k-points, 157 bands, k·p interpolation between the k-points): 29 s on 16 vCPUs (AMD EPYC).", "r²SCAN+rVV10 single point with independent-particle optics (34 atoms, 60 k-points, 1 k-point for the optics, 59 empty bands): 27 s on 16 vCPUs (AMD EPYC).", "Together these used 26 vCPU-minutes."]}}